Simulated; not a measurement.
{"formula": "NaBiCo2F8", "space_group": "Cmmm", "property": "effective masses", "method": {"name": "r²SCAN+U without spin–orbit coupling or phonons, as the bare bands' conductivity masses, averaged over each edge's carriers at 300 K", "program": "The DFT code and BoltzTraP2 26.3.1"}, "notes": ["A carrier's mass is the harmonic mean over directions.", "The distance to the next band is the least at one k-point, among the states within 0.1 eV of the edge.", "Spin–orbit coupling on its heavy atoms can change the masses markedly.", "The moments are held in their order, which a real crystal may have lost at 300 K. Another order, even of nearly the same energy, can halve or double a heavy mass.", "Values are capped at 50 mₑ. A heavier mass is only rough, and the interpolation's noise can make it far too light.", "These masses can depend strongly on the U, and with the same U two codes differed by a quarter in one of our tests. Real carriers in such a crystal may hop as small polarons, which are left out.", "The remaining notes are on the crystal's structure and ground state.", "In our tests on five chlorides and bromides, the gap in r²SCAN with a U was up to 1.5 eV too narrow. We have tested no fluoride, whose gap may be several eV too narrow.", "With spin–orbit coupling a gap in r²SCAN+U is usually too narrow, so it needn't be nearer the real one than the gap without.", "r²SCAN+U can choose the wrong magnetic order, or give one to a crystal that really has none."], "caution": "Some of these results are doubtful; see the notes after them.", "structure": {"cell": {"a": 7.069, "b": 7.109, "c": 6.648}, "sites": [["Na", "2a", 0, 0, 0], ["Bi", "2d", 0, 0, 0.5], ["Co", "4l", 0, 0.5, 0.2354], ["F", "4i", 0, 0.3188, 0], ["F", "4j", 0, 0.3224, 0.5], ["F", "8o", 0.2154, 0, 0.2509]], "relaxed_in": "r²SCAN+U (U = 2.3 eV on Co)", "starting_structure": "a calculated one from the Alexandria database"}, "values": {"electron_mass_mₑ": "over 50", "electron_masses_by_direction_mₑ": {"along a": 22, "along b": "over 50", "along c": "over 50"}, "electron_density_of_states_mass_mₑ": 18, "effective_density_of_conduction_states_at_300_K_per_cm3": 1.9e+21, "distance_to_the_next_conduction_band_of_its_spin_eV": 0.09, "hole_mass_mₑ": "over 50", "hole_masses_by_direction_mₑ": {"along c": "over 50", "along a": "over 50", "along b": "over 50"}, "hole_density_of_states_mass_mₑ": 32, "effective_density_of_valence_states_at_300_K_per_cm3": 4.5e+21, "distance_to_the_next_valence_band_of_its_spin_eV": 0.11}, "ground_state": {"method": "r²SCAN+U", "program": "dft", "energy_above_hull_meV_per_atom": 72, "magnetic_order": "antiferromagnetic"}, "notes_on_the_results": {"notes": ["Electrons: 21.6 mₑ along a, 98 along b and 760 along c, with a harmonic mean of 52. Their density-of-states mass, with all bands and valleys, is 17.6 mₑ. At the edge's own wavevector, the next band of its spin lies 0.12 eV higher. Among the states within 0.1 eV of the edge, that vertical distance falls to about 0.09 eV.", "Holes: 620 mₑ along c, 690 along a and 1400 along b, with a harmonic mean of 790. Their density-of-states mass, with all bands and valleys, is 31.8 mₑ. At the edge's own wavevector, the next band of its spin lies 0.19 eV lower. Among the states within 0.1 eV of the edge, that vertical distance falls to about 0.11 eV.", "The magnetic cell is twice as large as the crystal's primitive cell. That folds the bands, so the next band can be the same one, brought from another wavevector."], "on_the_method": {"known_error": "We have no test on magnets or on bands as narrow as its electrons' and holes', whose masses depend strongly on the functional and the U, and whose real carriers often hop as small polarons."}}, "run_times": {"this_property": ["r²SCAN+U single point with band energies, 4 runs (24 atoms, 128 k-points, spin-polarised): from 10 s (bands at 33 k-points) to 2.8 min (bands at 320 k-points) on 16 vCPUs, summing to 6.3 min.", "BoltzTraP2, band interpolation and Boltzmann transport (24 atoms, 16 bands, 78 irreducible k-points): 5 s on 4 vCPUs (AMD EPYC).", "Together these used 1.7 vCPU-hours."]}}